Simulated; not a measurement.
{"formula": "Sr2CdWO6", "space_group": "I4/m", "property": "electronic permittivity and Born charges", "method": {"name": "HSE06 perturbation theory, with the ions held, on the structure from r²SCAN", "program": "dft", "known_error": "In our tests of HSE06 on 19 crystals without moments, the electronic permittivity was typically 2% from the measured one, and at worst 35% too low."}, "notes": ["The indices and the reflectance, at normal incidence, hold well below the gap and above the vibrations, and the polarisability is by Clausius and Mossotti's relation. A single permittivity is a mean over directions, and the single index and the reflectance follow from the mean electronic permittivity. The principal indices are listed lowest first, and the birefringence is their spread.", "Tensors have x along a and y in the plane of a and b, and a Born tensor is that of the atom at its site's listed position, with a row for each direction of the field. An element's sites are numbered in the structure's order.", "The values leave out spin–orbit coupling.", "The remaining notes are on the crystal's structure and ground state.", "A real form can lie above another if it is made at high pressure or temperature. DFT can also misrank two forms, as r²SCAN puts rutile above anatase, and hcp Co above bcc.", "In a wide-gap oxide of Ti, V, Nb, Ta, Mo or W, the gap in r²SCAN is typically 0 to 15% below the measured edge of absorption, by our tests."], "caution": "Some of these results are doubtful; see the notes after them.", "structure": {"cell": {"a": 5.724, "c": 8.325}, "sites": [["Sr", "4d", 0, 0.5, 0.25], ["Cd", "2a", 0, 0, 0], ["W", "2b", 0, 0, 0.5], ["O", "4e", 0, 0, 0.2691], ["O", "8h", 0.2082, 0.3356, 0]], "relaxed_in": "r²SCAN", "starting_structure": "a calculated one from the Materials Project"}, "values": {"electronic_permittivity": 4.09, "refractive_index": 2.02, "principal_refractive_indices": [2.018, 2.018, 2.032], "birefringence": 0.013, "reflectance_below_the_gap": 0.114, "electronic_polarisability_Å3_per_formula_unit": 16.5, "electronic_permittivity_tensor": [[4.07, 0, 0], [0, 4.07, 0], [0, 0, 4.13]], "born_charges_e": [{"site": "Sr", "mean": 2.56, "tensor": [[2.45, -0.08, 0], [0.08, 2.45, 0], [0, 0, 2.77]]}, {"site": "Cd", "mean": 2.95, "tensor": [[2.93, 0.33, 0], [-0.33, 2.93, 0], [0, 0, 2.99]]}, {"site": "W", "mean": 7.45, "tensor": [[7.51, -0.22, 0], [0.22, 7.51, 0], [0, 0, 7.35]]}, {"site": "O1", "mean": -2.56, "tensor": [[-1.7, -0.04, 0], [0.04, -1.7, 0], [0, 0, -4.29]]}, {"site": "O2", "mean": -2.6, "tensor": [[-3.61, -1.13, 0], [-1.19, -2.36, 0], [0, 0, -1.83]]}]}, "ground_state": {"method": "r²SCAN", "program": "dft", "energy_above_hull_meV_per_atom": 17, "magnetic_order": "none"}, "notes_on_the_results": {"notes": ["The structure's stability wasn't tested in HSE06. In r²SCAN a vibration at Γ is imaginary, at 85i cm⁻¹.", "The remaining notes are on the crystal's structure and ground state.", "The crystal lies 17 meV per atom above another structure of this formula, one from the Materials Project in space group P2_1/c."]}, "run_times": {"this_property": ["HSE06 single point (10 atoms, 16 k-points): 9 s on 16 vCPUs (Intel Xeon).", "HSE06 DFPT permittivity and Born charges with their ground state (10 atoms, 16 k-points, further k-points of its own for the field's response): 38 s on 16 vCPUs (Intel Xeon).", "Together these used 13 vCPU-minutes."]}}